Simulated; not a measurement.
{"step": "CH2CN* → CH2* + CN*", "face": "NiSi(111)", "about": "Part of a network of reactions for the thermal atomic layer deposition of NiSi on itself. The slab was cut from the crystal at rev-vdW-DF2's lattice (a = 5.156, b = 3.364, c = 5.600 Å), and is 8.2 Å thick, with its lowest 57% of atoms held and Ni and Si outermost. In rev-vdW-DF2 it had the lowest surface energy, by only 1 to 3%, of 39 endings of 9 low-index faces that aren't polar, each in its smallest cell, at chemical potentials midway between those of the film's equilibria with its two neighbouring solids. In rev-vdW-DF2's tests of this slab with Cl, CO and an adatom, a finer k-mesh than the energies' moved an energy of adsorption by up to 0.01 eV (0.8%), a wider cell (where the site was the same) by 0.009 eV (0.7%), and more held layers by 0.03 eV (2.3%), where the percentages are of those energies' mean size.", "method": "Plane-wave PAW DFT in our DFT code. rev-vdW-DF2 made the structures and vibrations, from starts that learned potentials proposed, and r²SCAN+rVV10, optB88-vdW and RPBE are single points on those structures. optB88-vdW is close kin to rev-vdW-DF2, so their agreement shows little, and RPBE has no dispersion, so it binds large fragments too weakly. A star marks what is adsorbed. Each fragment is alone in its cell on a clean face, where a film that grows is crowded and rough. Energies are electronic, with no zero-point energy unless they say so. The slab is Ni42Si48, with its lowest 51 atoms held, in a cell of 1.16 nm² by 25 Å, with a dipole correction. Its k-mesh is 2×2 shifted for structures and 3×3 shifted for energies, which are extrapolated from a Gaussian smearing of 0.2 eV. Each energy had a search for lower electronic states. rev-vdW-DF2's also tested for a magnet, and the other methods have spin only where it found one. Wavenumbers are with the slab held still, so by the reduced mass the stretch of a bond to one of its atoms is too low, by up to about half where that atom is much the lighter. Reactants and products are each at their lowest found, and apart, from runs that aren't among those timed here. Atoms count as bonded within 1.22 times the sum of their covalent radii plus 0.1 Å, and hollows of different stacking aren't told apart.", "search": "The learned potential PET-MAD began 18 scans and 40 guesses with the bonds half made, and refined the lowest, which it also tried at 24 other places. Another learned potential climbed from 32 copies of the lowest tops. DFT tried 3 of the lowest paths, and a lower one may exist. Moves between sites and conformers are taken to be faster than the step. One calculator jumped between all these structures, which is the likely cause of any warning on its trajectory's energy.", "known_errors": ["Against 15 barriers of small molecules on Ru, Rh, Ir and NiAl, derived from measurements (three are those of functionals that match molecular beams, one of them RPBE), the mean absolute error was 0.41 eV (46% of the mean size) in rev-vdW-DF2, 0.50 (55%) in r²SCAN+rVV10, 0.35 (39%) in optB88-vdW and 0.16 (18%) in RPBE. On average rev-vdW-DF2 put the 7 from the gas 0.56 eV (77%) too low, the 5 splittings on the surface 0.29 eV (31%) too low and the 3 recombinations 0.28 eV (22%) too high. In rev-vdW-DF2, 29 differences between them of over 0.2 eV (0.87 on average) were 58% off, and 86% had the right sign. So rev-vdW-DF2 missed our pass mark (0.2 eV and 25%, with differences under 50% off and 85% right in sign). RPBE met it. Trends between faces are barely tested. No measured case had a halogen, a precursor or a large ligand, or was on Mo or a silicide.", "A random 162 steps were searched again on PET-MAD alone, about three times as hard and from another seed. In rev-vdW-DF2 its top was over 0.1 eV lower (about 14% of a typical barrier) in 24, and that much higher in 11. Only 10 of the lower ones were converged saddles that lead to the products, and those were at most 0.5 eV lower.", "As a test of the program alone, VASP made r²SCAN+rVV10 single points on the same structures for 1099 steps of smaller fragments without spin. Its barriers differed from our DFT code's by a mean 0.004 eV (0.6% of their mean size), and by at most 0.03."], "outcome": "The top is a saddle that was converged on DFT's forces, with a negative curvature along its mode. DFT relaxations from its two sides gave the structures before and after it. Those could stop at 0.05 eV/Å, so either may be a shelf and no true minimum.", "top_above_the_reactants_eV": {"rev-vdW-DF2": 1.98, "r²SCAN+rVV10": 2.01, "optB88-vdW": 2.0, "RPBE": 2.02, "range": "0.04 eV, 2% of their mean size (0.03 eV without RPBE)"}, "reaction_energy_eV": {"rev-vdW-DF2": 0.36, "r²SCAN+rVV10": 0.27, "optB88-vdW": 0.36, "RPBE": 0.4, "range": "0.13 eV, 37% of their mean size (0.09 eV without RPBE)", "signs": "agree"}, "rates": {"about": "By transition-state theory, at kT/h over the highest in free energy of the top and the two sides, with no tunnelling, diffusion or count of equivalent paths. Where two fragments meet, a constant is per site, and is to be multiplied by both coverages. The adsorbate's atoms vibrate harmonically on a rigid slab, with imaginary modes and those under 50 cm⁻¹ raised to that, which understates the entropy of what is loosely bound.", "°C": [200, 300, 400], "forward": {"rev-vdW-DF2_zero_point_change_to_the_top_eV": -0.08, "rev-vdW-DF2_prefactor_over_the_top_at_300_°C_per_s": "7.6e+12", "log10_rate_constant_per_s": {"rev-vdW-DF2": [-7.4, -3.8, -1.3], "r²SCAN+rVV10": [-7.8, -4.2, -1.6], "optB88-vdW": [-7.6, -4.0, -1.4], "RPBE": [-7.9, -4.2, -1.6], "range": [0.5, 0.4, 0.3], "range_without_RPBE": [0.4, 0.4, 0.3]}}, "backward": {"rev-vdW-DF2_zero_point_change_to_the_top_eV": -0.02, "rev-vdW-DF2_prefactor_over_the_top_at_300_°C_per_s": "8.0e+12", "log10_rate_constant_per_s": {"rev-vdW-DF2": [-4.1, -1.1, 1.0], "r²SCAN+rVV10": [-5.5, -2.3, 0.0], "optB88-vdW": [-4.4, -1.3, 0.8], "RPBE": [-4.2, -1.2, 1.0], "range": [1.4, 1.2, 1.0], "range_without_RPBE": [1.4, 1.2, 1.0]}}}, "in_rev-vdW-DF2": {"apart": {"CH2CN*": "C to 1 Ni; C to 1 Ni and 1 Si; N to 2 Si", "CH2*": "C to 2 Si", "CN*": "C to 1 Ni and 2 Si; N to 2 Si"}, "along_the_path": {"before": {"eV_against_the_top_on_the_structures_mesh": -1.4, "parting_C1–C4_Å": 1.4, "bonded": "C to 1 Ni; C to 1 Ni and 1 Si; N to 2 Si"}, "top": {"eV_against_the_top_on_the_structures_mesh": 0.0, "parting_C1–C4_Å": 2.08, "bonded": "C to 1 Ni and 1 Si (×2); N to 2 Si"}, "after": {"eV_against_the_top_on_the_structures_mesh": -0.36, "parting_C1–C4_Å": 2.84, "bonded": "C to 1 Ni and 1 Si (×2); N to 2 Si"}}, "at_the_top": {"bonds_to_the_slab_Å": {"C1–Si(s)": [1.91], "C1–Ni(s)": [2.1], "C4–Ni(s)": [1.88], "C4–Si(s)": [1.9], "N5–Si(s)": [1.86, 1.92]}, "own_bonds_Å": {"C1–H2": 1.09, "C1–H3": 1.09, "C4–N5": 1.33}, "bader_charge_e": -2.56, "bader_charges_e": {"C1": -0.78, "H2": 0.07, "H3": 0.06, "C4": -0.21, "N5": -1.69}, "work_function_eV": {"clean": 4.92, "with_it": 4.69}, "d_band_centre_of_the_bonded_atoms_when_clean_eV": -1.9, "largest_move_of_a_slab_atom_Å": 0.59, "wavenumbers_cm-1": "288i 289 333 374 437 529 551 634 672 825 922 1234 1342 3011 3089", "structure_Å": "C1 0.00 0.00 1.37; H2 0.53 -0.73 1.99; H3 -0.37 0.84 1.97; C4 1.87 0.37 0.54; N5 2.48 -0.82 0.53; Ni(s) 0.39 0.85 -0.51; Si(s) -1.06 -0.83 0.02; Si(s) 2.57 1.94 -0.25; Si(s) 1.46 -2.07 -0.50; Si(s) 4.14 -0.75 -0.30"}}, "run_times": ["a search for a fragment's poses with the learned potential PET-MAD (95 atoms): 642 s on 16 vCPUs (AMD EPYC).", "a search for a step's saddles with the learned potential PET-MAD (95 atoms): 688 s on 16 vCPUs (AMD EPYC).", "rev-vdW-DF2 search for a saddle and its ends in our DFT code, with the learned potential PET-MAD choosing the steps (95 atoms): 1,718 s on 16 vCPUs (Intel Xeon).", "rev-vdW-DF2 relaxation of a slab in our DFT code (90 atoms): 40 s on 16 vCPUs (AMD EPYC).", "rev-vdW-DF2 single point on a slab in our DFT code, with a search for lower electronic states, 3 runs (90 to 95 atoms): 27 to 255 s each on 16 vCPUs (AMD EPYC).", "r²SCAN+rVV10 single point on a slab in our DFT code, with a search for lower electronic states, 2 runs (90 to 95 atoms): 126 to 249 s each on 16 vCPUs (AMD EPYC).", "optB88-vdW single point on a slab in our DFT code, with a search for lower electronic states, 2 runs (90 to 95 atoms): 44 to 111 s each on 16 vCPUs (AMD EPYC).", "RPBE single point on a slab in our DFT code, with a search for lower electronic states, 2 runs (90 to 95 atoms): 29 to 72 s each on 16 vCPUs (AMD EPYC, Intel Xeon).", "searches for saddles and their ends with a learned potential, and not DFT (95 atoms): 7 s on one shared H100.", "rev-vdW-DF2 force constants of an adsorbate by finite differences in our DFT code (95 atoms): 381 s on 16 vCPUs (AMD EPYC)."]}